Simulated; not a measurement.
{"formula": "VNi6Zn", "space_group": "P4/mmm", "property": "Bader charges", "method": {"name": "r²SCAN, with Bader's analysis of the density", "program": "our DFT code", "known_error": "In our tests on over 100 crystals, our DFT code's and VASP's mean charges of an element differed by 0.01 e in the median, and by about 0.3 e at most, in perchlorates, where our DFT code's match a calculation with all the electrons."}, "notes": ["Sites are numbered by element in the order of the structure's list, and are given only where an element's atoms differ by 0.05 e or more.", "A Bader charge is not an oxidation state: in a salt it's usually smaller, and in an alloy it also counts how the atoms share the space.", "Our own script averages the atoms' charges, and gives any maximum of the density on a bond between two like atoms of a non-metal or metalloid to those atoms.", "Electrons between the atoms, as in an electride, count as an atom's unless the density has a maximum there."], "caution": "The crystal's structure or ground state is in some doubt; see the notes after the results.", "structure": {"cell": {"a": 3.532, "c": 6.979}, "sites": [["V", "1a", 0, 0, 0], ["Ni", "1c", 0.5, 0.5, 0], ["Ni", "1d", 0.5, 0.5, 0.5], ["Ni", "4i", 0, 0.5, 0.2448], ["Zn", "1b", 0, 0, 0.5]], "relaxed_in": "r²SCAN", "starting_structure": "a calculated one from the Alexandria database"}, "values": {"mean_charges_e": {"V": 1.17, "Ni": -0.25, "Zn": 0.31}, "charges_of_unlike_sites_e": {"Ni1": -0.35, "Ni2": -0.12, "Ni3": -0.25}, "mean_basin_volumes_Å3": {"V": 8.9, "Ni": 11.3, "Zn": 10.5}}, "ground_state": {"method": "r²SCAN", "program": "our DFT code", "energy_above_hull_meV_per_atom": 0, "magnetic_order": "ferrimagnetic", "kind_of_order_is_decided_in_this_method": false}, "notes_on_the_results": {"notes": ["The remaining notes are on the crystal's structure and ground state.", "The magnetic order is undecided, since the lowest states are too close to rank with confidence. DFT often gives a metal weak moments that the real one lacks, so this one's may not be real."]}, "run_times": {"this_property": ["Our DFT code, r²SCAN single point with Bader charges (8 atoms, 980 k-points, spin-polarised): 1.9 min on 4 vCPUs (AMD EPYC)."]}}